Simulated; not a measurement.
{"formula": "Mo2O4(PO4)", "space_group": "P2_12_12_1", "property": "band gap", "method": {"name": "HSE06, without phonons or spin–orbit coupling", "program": "dft", "known_error": "In our tests HSE06 left no gap in two magnets that are measured to have one of about 1 eV or more."}, "notes": ["Those differ slightly, which adds to the error of any difference between the runs, and can by itself fail a check.", "The calculation keeps the crystal's symmetry, so it could miss a gap that needs orbitals or charges to order, or atoms to pair.", "Spin–orbit coupling, which is left out, can open a gap in a partly filled 4d or 5d shell.", "An atomic sphere holds only a third to three quarters of a 4d or 5d ion's spin.", "The remaining notes are on the crystal's structure and ground state.", "r²SCAN+U can choose the wrong magnetic order, or give one to a crystal that really has none.", "A U can give moments to a compound with one d electron that really has none, as it does the metal SrVO₃, and VO₂, whose ions really pair."], "caution": "Some of these results are doubtful; see the notes after them.", "structure": {"cell": {"a": 5.272, "b": 6.573, "c": 17.362}, "sites": [["Mo", "4a", 0.2391, 0.0903, 0.0444], ["Mo", "4a", 0.2423, 0.7441, 0.8733], ["P", "4a", 0.2278, 0.4519, 0.1882], ["O", "4a", 0.0227, 0.8951, 0.099], ["O", "4a", 0.0308, 0.5557, 0.9146], ["O", "4a", 0.0351, 0.0476, 0.3195], ["O", "4a", 0.0463, 0.7251, 0.4937], ["O", "4a", 0.0646, 0.4009, 0.6634], ["O", "4a", 0.2281, 0.6057, 0.7723], ["O", "4a", 0.2402, 0.2585, 0.1388], ["O", "4a", 0.244, 0.9083, 0.9589]], "relaxed_in": "r²SCAN+U (U = 2.7 eV on Mo)", "starting_structure": "a calculated one from the Materials Project"}, "values": {"band_gap_eV": 0.0, "sizes_of_the_largest_moments_within_atomic_spheres_μB": {"Mo": 0.39}}, "ground_state": {"method": "r²SCAN+U", "program": "dft", "energy_above_hull_meV_per_atom": 22, "band_gap_eV": 0.0, "magnetic_order": "ferromagnetic", "kind_of_order_is_decided_in_this_method": false}, "notes_on_the_results": {"notes": ["It isn't counted as a half-metal in HSE06: the minority spin has a gap of 2.31 eV, but the Fermi level lies at or beyond its upper edge.", "HSE06's state is the lower of two that were found with the d or f orbitals filled differently, by 5 meV per atom.", "The remaining notes are on the crystal's structure and ground state.", "The crystal's relaxation began in space group P2_1 with 44 atoms in the primitive cell, and ended within 0.03 Å of the higher symmetry of space group P2_12_12_1.", "The magnetic order is undecided, since the lowest states are too close to rank with confidence.", "The ground state's Fermi level lies about 1.1 eV above a gap of about 0.4 eV, with 4 electrons between them for every 44 atoms.", "The crystal comes out as a metal with its U, which suits insulators: a U favours moments, and an order of charges or orbitals that would open a gap can be missed."]}, "run_times": {"this_property": ["HSE06 single point with band energies, 2 runs (44 atoms, 30 k-points, bands at 7 k-points, spin-polarised): 27 min to 1.8 h each on 32 vCPUs (AMD EPYC).", "PBEsol+U single point (44 atoms, 9 k-points, spin-polarised): 44 s on 4 vCPUs (AMD EPYC 9R45).", "PBEsol+U search for the lowest filling of the orbitals (44 atoms, 9 k-points, spin-polarised, light settings): 11 min on 4 vCPUs (Intel Xeon 6975P-C).", "PBEsol+U single point (44 atoms, 9 k-points, spin-polarised): 80 s on 4 vCPUs (Intel Xeon Platinum 8488C).", "Together these used 73 vCPU-hours."]}}